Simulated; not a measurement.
{"formula": "VPt2Ag", "space_group": "P4/mmm", "property": "electric field gradients and quadrupole couplings", "method": {"name": "r²SCAN", "program": "dft", "known_error": "These runs use the DFT code's usual PAW data, as the ground state did."}, "notes": ["The gradients are for atoms at rest. Vzz is the tensor's principal value of largest size. A coupling is the size of eQVzz/h, for the isotope's tabulated quadrupole moment Q (Stone, IAEA, INDC(NDS)-0833, 2021).", "Spin–orbit coupling is left out, which can move the gradients at and beside Pt. In our tests it moved some heavy elements' by next to nothing, and Bi's in Bi₂Se₃ by over half.", "We haven't compared a gradient at Pt with measurement, so the known error doesn't cover it.", "The gradients are those of the magnetic state, whose order, uneven filling of the orbitals or slight distortion can give a site a gradient or an asymmetry that the structure's symmetry forbids. Where it makes a site's atoms differ, the largest is given. An NQR line leaves out the hyperfine field of that order, which would split it.", "The remaining notes are on the crystal's structure and ground state.", "r²SCAN can give a metal moments that are too large, or that the real one lacks, and can choose the wrong order."], "caution": "Some of these results are doubtful; see the notes after them.", "structure": {"cell": {"a": 2.788, "c": 7.855}, "sites": [["V", "1a", 0, 0, 0], ["Pt", "2h", 0.5, 0.5, 0.2257], ["Ag", "1b", 0, 0, 0.5]], "relaxed_in": "r²SCAN", "starting_structure": "a calculated one from the Alexandria database"}, "values": {"sites": {"V": {"Vzz_1e21_V_per_m2": 2.95, "asymmetry": 0.51, "isotope": "51V", "quadrupole_coupling_size_MHz": 3.71, "highest_NQR_line_MHz": 0.774}, "Pt": {"Vzz_1e21_V_per_m2": 13.1, "asymmetry": 0.27, "Vzz_axis": "along c"}, "Ag": {"Vzz_1e21_V_per_m2": 0.17, "asymmetry": 0.27}}}, "ground_state": {"method": "r²SCAN", "program": "dft", "energy_above_hull_meV_per_atom": 46, "magnetic_order": "antiferromagnetic"}, "notes_on_the_results": {"notes": ["By Löwdin's projections in the DFT code, Pt's d orbitals hold 9.00 electrons, and dxy + dx²−y² − (dxz + dyz)/2 − dz² is −0.02, with z along the axis of Vzz. These counts move charge from anions to cations, so they compare only between sites with like neighbours, and to about 0.03 electron. A positive imbalance makes Vzz more positive, but uneven p orbitals, which aren't counted, often outweigh it.", "The gradient at Pt is what is left of large parts that cancel.", "At V and Ag, a coarser mesh of k-points may change the gradient by up to a quarter, or by 0.04 × 10²¹ V/m² where it is small.", "The remaining notes are on the crystal's structure and ground state.", "In its magnetic order, a distortion strains the crystal by up to 0.5%, which is averaged out in the structure that is given."]}, "run_times": {"this_property": ["r²SCAN single point with electric field gradients (8 atoms, 3,360 k-points, spin-polarised): 80 s on 16 vCPUs (Intel Xeon).", "r²SCAN single point with electric field gradients on a coarser k-mesh as a check (8 atoms, 1,440 k-points, spin-polarised): 40 s on 16 vCPUs (Intel Xeon).", "r²SCAN single point (8 atoms, 1,728 k-points, spin-polarised): 68 s on 16 vCPUs (AMD EPYC).", "Together these used 50 vCPU-minutes."]}}